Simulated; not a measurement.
{"formula": "Li2CeCu2S4", "space_group": "C2/m", "property": "refractive index and optical absorption", "method": {"name": "r²SCAN by independent particles, moved to HSE06's gap, without excitons, local fields, phonons or spin–orbit coupling", "program": "dft", "known_error": "In our tests on 54 crystals with direct gaps over 1.2 eV, it missed the refractive index measured below the gap by 3% on average, while Abbe numbers were about a quarter too high, and absorption near the edge was often only half the measured."}, "notes": ["The onsets share the error of HSE06's gap. In our three tests on gaps that end in an empty f level, HSE06 without spin–orbit coupling lay 0 to 1.1 eV above the measured optical gap.", "Coordinates of k are in the reciprocal axes of the conventional cell.", "The remaining notes are on the crystal's structure and ground state.", "r²SCAN leaves the 4f electron of trivalent Ce at the Fermi level, which can make an insulator a metal. A partly filled 4f shell has several states in r²SCAN, and a calculation can end in one that is up to 0.1 eV per atom above the lowest.", "r²SCAN puts Cu's and Ag's filled d levels too high, so such a compound's gap is typically 0.6 to 1.1 eV too narrow, and can close."], "caution": "Some of these results are doubtful; see the notes after them.", "values": {"refractive_index_at_long_wavelengths": 2.69, "electronic_permittivity": 7.25, "refractive_index_at_589_nm": 3.23, "refractive_index_at_589_nm_by_polarisation": {"at 26° from a": 2.77, "along b": 3.0, "at 57° from c": 3.84}, "birefringence_at_long_wavelengths": 0.547, "birefringence_at_589_nm": 1.064, "abbe_number": null, "onset_of_direct_absorption_at_1_per_μm_eV": 1.5, "onset_above_band_gap_eV": 0.1, "onset_of_direct_absorption_at_10_per_μm_eV": 2.08, "direct_absorption_at_589_nm_per_μm": 11, "efficiency_of_an_ideal_solar_cell_0.5_μm_thick_by_direct_absorption_percent": 27.4}, "structure": {"cell": {"a": 13.853, "b": 3.792, "c": 7.558, "beta": 120.94}, "sites": [["Li", "4i", 0.1413, 0, 0.7191], ["Ce", "2a", 0, 0, 0], ["Cu", "4i", 0.325, 0, 0.6189], ["S", "4i", 0.228, 0, 0.257], ["S", "4i", 0.4848, 0, 0.2467]], "relaxed_in": "r²SCAN", "starting_structure": "a calculated one from the Alexandria database"}, "ground_state": {"method": "r²SCAN", "program": "dft", "energy_above_hull_meV_per_atom": 41, "magnetic_order": "none"}, "notes_on_the_results": {"notes": ["Every transition is moved up by 1.01 eV, which makes the least direct gap 1.50 eV, as in HSE06. The band gap in HSE06 is 1.40 eV, and without phonons nothing is absorbed between the two.", "The transition across r²SCAN's least direct gap, at the zone-boundary point k = (1, 0, 0), is weak: its Kane energy 2|p|²/m is 0.06 eV, as a mean over polarisations. No transition at that point up to 3.0 eV higher has a mean Kane energy of 1 eV.", "Some polarisation reaches 1 per μm at 1.50 eV, and at 1.89 eV all of them do, a spread of 0.38 eV. The first polarisation lies along b and the last at 23° from a, 90° apart. In between, the strongest absorption falls back to 1.6 per μm, at 1.72 eV.", "Up to 9 eV, the mean ε₂, smoothed by 0.1 eV, has peaks of 7.4 at 2.6 eV, 6.2 at 4.6 eV and 6.1 at 5.2 eV.", "Light of 589 nm lies above the direct gap, so the index there is the real part of a complex one, which we haven't tested and which can change fast with the wavelength. The mean index doesn't rise from 656 nm to 486, where it is 3.31 and 3.21, so it has no Abbe number.", "Sunlight (AM1.5G) offers 32.8 mA/cm² above the band gap of 1.40 eV, of which a film 500 nm thick on a mirror, with no reflection at its front, absorbs 27.1 by direct transitions. With only the radiative loss of a perfect absorber with that gap, a film's efficiency would be 27.4%. That is as uncertain as the absorption near the edge.", "The shift exceeds the gap that it corrects, so the strength of the absorption near the edge is uncertain. r²SCAN misplaces the f levels of Ce, so the transitions from or to them are unreliable.", "Spin–orbit coupling, which is left out, narrows the least direct gap by 0.06 eV, and may move the onsets by as much.", "The remaining notes are on the crystal's structure and ground state.", "Its Ce comes out tetravalent, with no moment, which is doubtful in a compound without N, O, F or Cl: in our tests Ce was trivalent in all 30 such compounds that had a gap and a measured structure, though most of their formulas ask for that. So the real crystal, if it exists, may have moments on Ce, and then a narrower gap or none, whatever the method's usual error."]}, "run_times": {"this_property": ["HSE06 single point with band energies (9 atoms, 108 k-points, bands at 7 k-points): 3.9 min on 16 vCPUs (Intel Xeon).", "r²SCAN single point with independent-particle optics (9 atoms, 189 k-points, 86 bands, k·p interpolation between the k-points): 55 s on 4 vCPUs (Intel Xeon).", "r²SCAN single point with independent-particle optics (9 atoms, 189 k-points, 1 k-point for the optics, 24 empty bands): 32 s on 4 vCPUs (Intel Xeon).", "Together these used 67 vCPU-minutes."]}}